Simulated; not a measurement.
{"formula": "Sc5CBi2Sb", "space_group": "P4/mmm", "property": "electric field gradients and quadrupole couplings", "method": {"name": "r²SCAN", "program": "dft", "known_error": "In our tests on 74 crystals, none a known magnet or with a U, 83 quadrupole couplings lay typically 10% from the measured ones, but small ones can be far off, and in four salts with nearly degenerate d orbitals Fe's Mössbauer splittings were mostly 1.6 to 3 times too large."}, "notes": ["The gradients are for atoms at rest. Vzz is the tensor's principal value of largest size. A coupling is the size of eQVzz/h, for the isotope's tabulated quadrupole moment Q (Stone, IAEA, INDC(NDS)-0833, 2021, and for Bi arXiv:2503.19488). A site's number counts its element's sites in the structure's order. The gradients are calculated with harder PAW data than usual, which can change the gradients at elements other than Bi by about a tenth.", "Spin–orbit coupling is left out, which can move the gradients at and beside Bi and Sb. In our tests it moved some heavy elements' by next to nothing, and Bi's in Bi₂Se₃ by over half.", "The gradients are those of the magnetic state, whose order, uneven filling of the orbitals or slight distortion can give a site a gradient or an asymmetry that the structure's symmetry forbids. Where it makes a site's atoms differ, the largest is given. An NQR line leaves out the hyperfine field of that order, which would split it."], "caution": "Some of these results are doubtful; see the notes after them.", "values": {"sites": {"Sc1": {"Vzz_1e21_V_per_m2": -0.77, "asymmetry": 0.0, "isotope": "45Sc", "quadrupole_coupling_size_MHz": 4.1, "highest_NQR_line_MHz": 0.879}, "Sc2": {"Vzz_1e21_V_per_m2": -12.8, "asymmetry": 0.13, "isotope": "45Sc", "quadrupole_coupling_size_MHz": 68.0, "highest_NQR_line_MHz": 14.5}, "Sc3": {"Vzz_1e21_V_per_m2": -6.53, "asymmetry": 0.0, "isotope": "45Sc", "quadrupole_coupling_size_MHz": 34.7, "highest_NQR_line_MHz": 7.45}, "C": {"Vzz_1e21_V_per_m2": 0.97, "asymmetry": 0.0}, "Bi": {"Vzz_1e21_V_per_m2": -6.01, "asymmetry": 0.0, "Vzz_axis": "along c (towards a neighbouring Sc)", "isotope": "209Bi", "quadrupole_coupling_size_MHz": 61.3, "highest_NQR_line_MHz": 10.2}, "Sb": {"Vzz_1e21_V_per_m2": -11.0, "asymmetry": 0.0, "isotope": "121Sb", "quadrupole_coupling_size_MHz": 144, "highest_NQR_line_MHz": 43.3}}}, "structure": {"cell": {"a": 4.42, "c": 10.502}, "sites": [["Sc", "1a", 0, 0, 0], ["Sc", "2e", 0, 0.5, 0.5], ["Sc", "2h", 0.5, 0.5, 0.2776], ["C", "1d", 0.5, 0.5, 0.5], ["Bi", "2g", 0, 0, 0.2875], ["Sb", "1c", 0.5, 0.5, 0]], "relaxed_in": "r²SCAN", "starting_structure": "a calculated one from the Alexandria database"}, "ground_state": {"method": "r²SCAN", "program": "dft", "energy_above_hull_meV_per_atom": 26, "magnetic_order": "ferromagnetic", "kind_of_order_is_decided_in_this_method": false}, "notes_on_the_results": {"notes": ["By Löwdin's projections, Bi's p orbital along the axis of Vzz holds 1.35 electrons, and the two across it 1.33 each on average. These counts move charge from anions to cations, so they compare only between sites with like neighbours, and to about 0.03 electron. In our tests an imbalance of under 0.2 electron followed the gradient poorly.", "At Sc1, Sc2, Sc3, C and Sb, a coarser mesh of k-points may change the gradient by up to a quarter, or by 0.04 × 10²¹ V/m² where it is small.", "The remaining notes are on the crystal's structure and ground state.", "The magnetic order is undecided, since the lowest states are too close to rank with confidence. DFT often gives a metal weak moments that the real one lacks, so this one's may not be real."]}, "run_times": {"this_property": ["r²SCAN single point with electric field gradients, 2 runs (9 atoms, spin-polarised, 800 eV cutoff): 1.7 min (1,960 k-points) and 1.9 min (968 k-points) on 16 vCPUs.", "r²SCAN single point (9 atoms, 432 k-points, spin-polarised): 2.3 min on 4 vCPUs (AMD EPYC).", "Together these used 68 vCPU-minutes."]}}